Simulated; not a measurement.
{"formula": "CuCd(SeO3)2", "space_group": "P2_1/c", "property": "relaxed structure and ground state", "method": {"name": "r²SCAN+D4", "program": "dft", "in_general": "The crystal is relaxed with density functional theory in a plane-wave PAW code, using r²SCAN+D4, with spin. That is r²SCAN, a meta-GGA functional, with the D4 correction for dispersion forces. DFT starts from a learned potential's guess (PET-MAD or PET-OMat) where that lies near the starting structure, and from the starting structure too where the guess goes far. A few collinear magnetic orders are tried wherever a moment survives, and the relaxation keeps the starting symmetry unless such an order lowers it. All this is at 0 K, for perfectly ordered crystals, without zero-point energy, spin–orbit coupling or a Hubbard U. D4 adds an attraction between pairs of atoms, whose strength goes by their elements, their numbers of neighbours and their estimated charges, and a term for triples. For many elements the pairs' strength can change abruptly with the number of neighbours, which put steps of up to 40 meV per atom in the energies of their measured crystals as we scaled the cells. Such steps turned up with Be, Na, Mg, K, Ca, Cr, Mn, Fe, Co, Ni, Rb, Sr, Tc, Ru, Pd, In, Sn, Cs, Ba, Eu, Re, Os, Tl and Pb, though seldom with some of them. Smaller ones, of up to about 7 meV per atom, also turned up with some of the other elements, most often Mo and W.", "caveats": ["r²SCAN binds monovalent Cu in oxides too weakly against divalent Cu and the metal, by about 0.1 eV for each Cu atom in our test against measurement. So it makes Cu₂O unstable against CuO and Cu, though the real one is stable."]}, "notes": ["r²SCAN binds monovalent Cu in oxides too weakly against divalent Cu and the metal, by about 0.1 eV for each Cu atom in our test against measurement. So it makes Cu₂O unstable against CuO and Cu, though the real one is stable."], "structure": {"cell": {"a": 7.483, "b": 10.348, "c": 7.238, "beta": 93.66}, "sites": [["Cu", "4e", 0.1842, 0.0834, 0.4759], ["Cd", "4e", 0.2402, 0.0504, 0.0179], ["Se", "4e", 0.0687, 0.7229, 0.7488], ["Se", "4e", 0.4432, 0.6061, 0.1959], ["O", "4e", 0.0442, 0.6235, 0.9332], ["O", "4e", 0.0459, 0.6139, 0.5721], ["O", "4e", 0.14, 0.2061, 0.2705], ["O", "4e", 0.2839, 0.0136, 0.712], ["O", "4e", 0.3692, 0.0114, 0.3323], ["O", "4e", 0.4806, 0.6367, 0.424]], "relaxed_in": "r²SCAN+D4", "starting_structure": "a measured one from the Crystallography Open Database", "before_relaxation": {"space_group": "P2_1/c", "cell": {"a": 7.515, "b": 10.394, "c": 7.257, "beta": 94.4}, "sites": [["Cu", "4e", 0.1835, 0.0819, 0.4769], ["Cd", "4e", 0.2396, 0.0497, 0.0134], ["Se", "4e", 0.0676, 0.7201, 0.7462], ["Se", "4e", 0.4468, 0.6071, 0.1975], ["O", "4e", 0.0433, 0.6198, 0.9278], ["O", "4e", 0.0477, 0.6139, 0.5687], ["O", "4e", 0.139, 0.2109, 0.2787], ["O", "4e", 0.2882, 0.011, 0.7123], ["O", "4e", 0.3685, 0.0144, 0.3305], ["O", "4e", 0.4866, 0.6382, 0.424]]}}, "values": {"volume_Å3_per_atom": 13.98, "density_g_per_cm3": 5.11, "formation_energy_eV_per_atom": -0.989, "band_gap_eV": 1.74, "least_direct_gap_eV": 1.74, "magnetic_order": "antiferromagnetic", "net_spin_moment_μB_per_formula_unit": 0.0, "largest_atomic_spin_moment_μB": 0.68}, "measured": ["Measured at an unlisted temperature: a = 7.515 Å, b = 10.394 Å, c = 7.257 Å and β = 94.40° (Cao et al., Dalton Transactions, 2015; COD 7035127). The relaxed volume is 1.0% smaller. In the measured cell, the relaxed fractional coordinates put every atom within 0.08 Å of its measured place."], "notes_on_the_results": {"notes": ["Relaxed CuCd(SeO₃)₂: space group P2_1/c, 40 atoms in the primitive cell, 13.98 Å³ per atom, 5.11 g/cm³", "Neighbours: Cu has 5 O (4 at 1.92 to 1.97 and 1 at 2.39 Å). Cd has 7 O at 2.29 to 2.76 Å [1 more O at 3.15 Å]. Se1 and Se2 have 3 O at 1.69 to 1.73 Å [SeO₃ trigonal pyramid]. O1 has 1 Se at 1.70 Å and 2 Cu at 1.92 and 2.39 Å. O2 has 1 Se at 1.71 Å and 2 Cd at 2.29 Å. O3 and O5 have 1 Se at 1.72 to 1.73 Å, 1 Cu at 1.93 to 1.97 Å (Se–O–Cu 116 to 117°) and 1 Cd at 2.45 to 2.58 Å. O4 has 1 Se at 1.73 Å, 1 Cu at 1.96 Å (Se–O–Cu 116°) and 1 Cd at 2.29 Å. O6 has 1 Se at 1.69 Å and 2 Cd at 2.29 and 2.76 Å. The shortest Cu–Cu distance is 3.29 Å, Cu–Cd 3.39 Å and Cd–Cd 3.74 Å.", "Formation energy: −0.989 eV per atom, from fcc Cu (space group Fm-3m), hcp Cd (space group P6_3/mmc), trigonal Se (space group P3_121) and O₂ molecules.", "Magnetism: antiferromagnetic, with no net moment. Spins are parallel out to 5.00 Å, and opposed in all of the Cu–Cu pairs at 5.02 Å and in none at 6.63 Å. The spins form (100) layers 2.8 to 4.7 Å apart, two up and two down. The moments within atomic spheres, whose radii are about 0.4 of each atom's shortest bond and so grow with it, are Cu ±0.68, O1 ±0.07, O3 ±0.07, O4 ±0.05, O5 ±0.07 μB.", "This is the lowest state found from 14 collinear starts. On the structure relaxed from parallel spins, rougher runs with fewer k-points give the states these energies in meV per Cu, by the share of Cu–Cu pairs that are opposed: this order (none at 3.29 Å, none at 5.00 Å and all at 5.02 Å), −1.1; all at 3.29 Å, none at 5.00 Å and all at 5.02 Å, −0.1; parallel, 0; none at 3.29 Å, half at 5.00 Å and all at 5.02 Å, +0.8. With the full k-points, and relaxed only where that promised a gain, this state lies 1.1 meV per Cu below parallel spins. Relaxing this order promised next to no gain, so its structure is the one to which the parallel start relaxed. The list leaves out further states, from +1.1 up.", "Band gap (r²SCAN+D4): 1.74 eV, direct. That is in the zone of the magnetic cell, which is twice as large as the crystal's primitive cell and folds its bands."]}, "run_times": {"this_calculation": ["The learned potential PET-MAD, first guess at the structure, which DFT may not use (40 atoms): 17 s on 4 vCPUs (AMD EPYC).", "r²SCAN+D4 single point, 19 runs (spin-polarised): from 8 s (40 atoms, 12 k-points, light settings) to 94 s (40 atoms, 84 k-points) on 16 vCPUs (AMD EPYC), summing to 7.0 min.", "r²SCAN+D4 single point (40 atoms, 12 k-points, light settings): 14 s on 4 vCPUs (AMD EPYC).", "r²SCAN+D4 relaxation (40 atoms, 24 k-points, spin-polarised, 7 steps): 84 s on 16 vCPUs (Intel Xeon).", "r²SCAN+D4 single point with band energies, 2 runs (80 atoms, 42 k-points, spin-polarised): 2.1 min (bands at 35 k-points) and 2.2 min (bands at 5 k-points) on 16 vCPUs.", "Together these used 3.5 vCPU-hours."]}}